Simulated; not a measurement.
{"formula": "K3Nb2AsSe11", "space_group": "Cc", "property": "Bader charges", "method": {"name": "r²SCAN+rVV10, with Bader's analysis of the density", "program": "our DFT code", "known_error": "In our tests on over 100 crystals, our DFT code's and VASP's mean charges of an element differed by 0.01 e in the median, and by about 0.3 e at most, in perchlorates, where our DFT code's match a calculation with all the electrons."}, "notes": ["Sites are numbered by element in the order of the structure's list, and are given only where an element's atoms differ by 0.05 e or more.", "A Bader charge is not an oxidation state: in a salt it's usually smaller, and in an alloy it also counts how the atoms share the space.", "Our own script averages the atoms' charges, and gives any maximum of the density on a bond between two like atoms of a non-metal or metalloid to those atoms.", "The remaining notes are on the crystal's structure and ground state.", "The gap in r²SCAN+rVV10 is typically 20 to 30% too narrow, by our tests."], "structure": {"cell": {"a": 14.928, "b": 12.868, "c": 9.944, "beta": 100.68}, "sites": [["K", "4a", 0, 0.0687, 0], ["K", "4a", 0.1174, 0.4192, 0.7527], ["K", "4a", 0.2453, 0.0758, 0.6643], ["Nb", "4a", 0.1996, 0.2265, 0.2715], ["Nb", "4a", 0.3851, 0.2927, 0.0865], ["As", "4a", 0.4619, 0.1501, 0.8164], ["Se", "4a", 0.0391, 0.1704, 0.6717], ["Se", "4a", 0.0881, 0.3115, 0.0707], ["Se", "4a", 0.1184, 0.3494, 0.4265], ["Se", "4a", 0.127, 0.0751, 0.3305], ["Se", "4a", 0.2031, 0.2017, 0.0107], ["Se", "4a", 0.2995, 0.4658, 0.0251], ["Se", "4a", 0.3088, 0.4064, 0.2503], ["Se", "4a", 0.3334, 0.2465, 0.4824], ["Se", "4a", 0.3695, 0.1548, 0.293], ["Se", "4a", 0.393, 0.3168, 0.8251], ["Se", "4a", 0.3957, 0.0916, 0.0096]], "relaxed_in": "r²SCAN+rVV10", "starting_structure": "a measured one from the Crystallography Open Database"}, "values": {"mean_charges_e": {"K": 0.84, "Nb": 1.72, "As": 0.44, "Se": -0.58}, "charges_of_unlike_sites_e": {"Se1": -0.82, "Se2": -0.51, "Se3": -0.65, "Se4": -0.85, "Se5": -0.49, "Se6": -0.46, "Se7": -0.45, "Se8": -0.43, "Se9": -0.45, "Se10": -0.61, "Se11": -0.67}, "mean_basin_volumes_Å3": {"K": 21.9, "Nb": 13.2, "As": 24.0, "Se": 32.1}}, "ground_state": {"method": "r²SCAN+rVV10", "program": "our DFT code", "energy_above_hull_meV_per_atom": 0, "magnetic_order": "none"}, "run_times": {"this_property": ["Our DFT code, r²SCAN+rVV10 single point with Bader charges (34 atoms, 45 k-points): 98 s on 16 vCPUs (Intel Xeon)."]}}